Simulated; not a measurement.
{"material": "amorphous B₄₀Mo₃₄W₁₆Ti₁₀", "nominal_atomic_percent": {"B": 40.0, "Mo": 34.0, "Ti": 10.0, "W": 16.0}, "how_its_cells_were_made": "The learned potential PET-MAD-S 1.6 cooled 6 melts of about 100 atoms (starting temperature 4200 to 4500 K) at 120 K/ps, with its pressure corrected to DFT's, to 45% of their starting temperature, and then to 300 K in a few ps. VASP, in r²SCAN at one k-point, without spin, then relaxed each glass's atoms and volume at 0 K. So fast a quench leaves more disorder than a real glass has, and the composition may really crystallise or unmix.", "cell": "Number 4 of 6. One cell's values scatter about the glass's.", "atoms_in_the_cell": {"B": 40, "Mo": 34, "Ti": 10, "W": 16}, "structure": {"method": "A learned potential's quench, relaxed in r²SCAN by VASP.", "cubic_cell_side_angstrom": 10.673, "positions_angstrom": {"B": [[2.53, 6.68, 7.58], [10.11, 5.83, 1.23], [5.7, 7.61, 4.1], [7.98, 2.3, 9.75], [5.36, 3.48, 7.75], [2.75, 2.47, 6.56], [9.92, 4.09, 1.26], [7.55, 10.44, 7.07], [8.53, 2.77, 3.58], [1.04, 10.24, 5.61], [5.18, 3.84, 1.49], [2.47, 4.32, 9.75], [8.56, 5.9, 7.21], [4.0, 3.87, 10.6], [4.54, 0.2, 8.72], [0.46, 1.17, 4.88], [6.62, 4.82, 1.74], [9.17, 6.71, 4.21], [10.27, 9.5, 9.22], [2.57, 0.57, 0.68], [2.65, 4.81, 3.59], [4.83, 1.67, 4.45], [1.68, 3.66, 2.67], [8.09, 3.99, 4.79], [5.47, 0.02, 10.11], [5.16, 10.19, 1.08], [8.97, 6.12, 8.85], [8.44, 8.24, 0.73], [8.04, 1.43, 6.89], [2.88, 0.01, 8.24], [4.72, 7.52, 9.5], [1.17, 8.95, 9.76], [0.99, 0.75, 1.4], [0.99, 6.7, 1.18], [5.69, 5.1, 6.93], [4.75, 10.58, 4.55], [8.08, 9.22, 2.14], [9.06, 7.03, 5.91], [1.18, 2.88, 9.18], [8.47, 9.16, 9.85]], "Mo": [[8.86, 8.44, 7.63], [6.4, 9.31, 8.58], [6.32, 8.47, 0.26], [4.29, 3.69, 5.78], [3.43, 10.49, 2.51], [0.38, 4.92, 10.13], [4.61, 1.71, 0.66], [0.52, 10.12, 3.42], [3.71, 2.9, 2.96], [7.42, 3.7, 6.85], [9.65, 3.84, 8.27], [1.74, 4.35, 7.52], [8.63, 4.94, 2.88], [6.65, 6.56, 8.41], [5.97, 9.05, 5.84], [8.22, 8.76, 4.46], [10.02, 2.36, 10.56], [9.97, 5.02, 5.59], [4.21, 7.97, 1.75], [0.14, 6.47, 7.6], [3.96, 8.54, 7.7], [10.2, 7.55, 10.2], [6.1, 9.79, 3.01], [4.51, 6.74, 5.91], [2.25, 7.32, 3.17], [0.22, 8.03, 5.15], [4.18, 5.36, 8.51], [2.75, 5.26, 1.34], [2.64, 1.01, 4.71], [9.53, 10.51, 5.92], [2.35, 7.01, 9.82], [1.07, 1.36, 7.17], [4.27, 0.68, 6.6], [6.39, 1.46, 8.39]], "Ti": [[3.53, 9.58, 10.16], [7.39, 0.33, 0.43], [9.06, 0.53, 8.68], [6.21, 3.74, 9.94], [8.09, 5.85, 0.22], [1.28, 9.01, 7.59], [6.26, 3.22, 3.63], [7.09, 5.96, 5.26], [0.46, 5.49, 3.23], [3.08, 9.05, 5.03]], "W": [[8.36, 0.6, 3.1], [9.92, 7.78, 2.36], [1.18, 0.5, 9.69], [3.53, 2.47, 8.73], [6.74, 0.89, 5.22], [5.19, 5.95, 0.38], [9.47, 2.41, 5.52], [1.5, 9.07, 1.21], [9.83, 10.18, 0.81], [2.12, 6.01, 5.44], [10.64, 2.22, 2.75], [7.93, 2.81, 1.41], [2.03, 2.71, 0.67], [7.07, 7.1, 2.46], [4.8, 5.6, 3.27], [1.42, 3.33, 4.91]]}}, "density": {"method": "The volume that VASP's r²SCAN gave after the learned potential's quench.", "known_error": "Against 31 measured amorphous metals it was 3% high on average, and its root-mean-square error in a change was 9%.", "g_per_cm3": 9.72}, "resistivity": {"method": "Calculated by the Kubo–Greenwood formula, in r²SCAN without spin, by our plane-wave PAW DFT code, at 500 eV on a shifted 3×3×3 mesh. The formula's delta function is broadened to a half-width of 0.1 eV at 1/e of its height. The conductivity is averaged over the axes. The structure is VASP's relaxed one, with no thermal motion, so the temperature enters only by the Fermi function. Spin–orbit coupling, localisation beyond the cell, and a real sample's impurities, voids and surfaces are left out.", "known_error": "It narrowly missed our bar on 93 measured amorphous metals with under 40% of Mn, Fe and Co. It was about 10% low on average, and the root-mean-square error of the logarithm was 26% (32% among films), against 53% for one constant. By a split made afterwards, the 71 that are based on transition metals give 21% against 28%, with 83% of clearly different pairs in the right order, where our bar is 85%. All ten that measure over 300 µΩ cm came out at 0.4 to 0.7 of that. Only one of the 93 held nitrogen, and none was a boride or phosphide of an early transition metal.", "cautions": ["Some of these results are doubtful; see the notes after them."], "at_300_k_microohm_cm": 186.0, "at_other_broadenings_microohm_cm": {"0.05 eV": 210.0, "0.2 eV": 175.0, "0.4 eV": 163.0}, "notes_on_the_results": {"cautions": ["In this cell, the program found no broadening at which the conductivity is level at 300 K.", "Among the checked alloys that were calculated at 100 to 200 µΩ cm, one constant did as well as this method (22%), so a small difference from another such alloy may not be real."]}}, "density_of_states": {"method": "Our sums over the same levels, in r²SCAN without spin, by our plane-wave PAW DFT code, each broadened by exp(−x²/s²) with s = 0.15 eV, and counting both spins.", "known_error": "It wasn't checked against measurements. A measured Sommerfeld coefficient is larger than the bare one, by the electrons' coupling to vibrations and spins.", "at_the_fermi_level_per_ev_and_atom": 0.45}, "run_times": ["r²SCAN ground state and Kubo–Greenwood sums in our DFT code (100 atoms): 123 s on 16 vCPUs (AMD EPYC)."]}